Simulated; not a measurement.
{"formula": "Mg2Ni3Sn3", "space_group": "P6_3/mcm", "property": "Mössbauer parameters", "of": {"nucleus": "119Sn"}, "method": {"name": "r²SCAN", "program": "dft", "known_error": "In our tests its isomer shifts missed 27 measured ones by 0.12 mm/s on average, and its splittings were typically a quarter off, and too large for tin(II)."}, "notes": ["The parameters are for atoms at rest. Velocities are for the γ ray of 23.87 keV. The splitting has the sign of eQVzz, for the excited level's tabulated quadrupole moment Q of −132 mb (Stone, IAEA, INDC(NDS)-0833, 2021).", "The isomer shift is against CaSnO₃ or SnO₂, from the density at the nucleus by a straight line that is fitted to the measured shifts of 27 sites. How well it ranks similar crystals hasn't been tested.", "Spin–orbit coupling is left out, which can move the gradients at and beside Sn. In our tests it moved some heavy elements' by next to nothing, and Bi's in Bi₂Se₃ by over half.", "Where the asymmetry is near 1, the signs and Vzz's axis say little."], "values": {"sites": {"Sn": {"isomer_shift_mm_per_s": 1.96, "quadrupole_splitting_mm_per_s": -1.6, "Vzz_1e21_V_per_m2": 17.4, "asymmetry": 0.84, "Vzz_axis": "along c"}}}, "structure": {"cell": {"a": 7.568, "c": 5.601}, "sites": [["Mg", "4d", "1/3", "2/3", 0], ["Ni", "6g", 0.3707, 0, 0.25], ["Sn", "6g", 0.7148, 0, 0.25]], "relaxed_in": "r²SCAN", "starting_structure": "a calculated one from the Alexandria database"}, "ground_state": {"method": "r²SCAN", "program": "dft", "energy_above_hull_meV_per_atom": 119, "magnetic_order": "none"}, "notes_on_the_results": {"notes": ["By Löwdin's projections, Sn's valence shell holds 1.61 s and 3.11 p electrons, of which the p orbital along the axis of Vzz holds 0.91 electrons, and the two across it 1.10 each on average. These counts move charge from anions to cations, so they compare only between sites with like neighbours, and to about 0.03 electron. In our tests an imbalance of under 0.2 electron followed the gradient poorly. In a few test crystals an s electron was worth about +3.6 mm/s of shift, and a p electron −0.4."]}, "run_times": {"this_property": ["r²SCAN single point with electric field gradients (16 atoms, 972 k-points): 29 s on 16 vCPUs (Intel Xeon).", "r²SCAN single point with electric field gradients (16 atoms, 441 k-points): 58 s on 4 vCPUs (Intel Xeon).", "r²SCAN single point (16 atoms, 441 k-points): 86 s on 4 vCPUs (Intel Xeon).", "Together these used 17 vCPU-minutes."]}}